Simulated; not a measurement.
{"formula": "BeCl2", "space_group": "Ibam", "property": "phonon spectrum", "method": {"name": "harmonic phonons by finite displacements in r²SCAN+rVV10", "program": "The DFT code for the forces and phonopy 4.13 for the interpolation, with our own scripts for the force constants and sums", "known_error": "In our tests of r²SCAN on insulators without moments, the highest optical frequency at Γ, without any longitudinal shift, was typically 1.3% from the measured one (91 crystals) and the entropy at 298 K 1.2% (62), with nine in ten within about 6 and 4%, but one soft polar mode was 30% too low."}, "notes": ["The force constants are from frozen waves at 12 distinct wavevectors, on a superlattice that is at least 14 Å across.", "The LO–TO splitting is from Born charges and ε∞ found by perturbation theory with r²SCAN.", "The sums over the modes are given whether or not the crystal survives to each temperature, and leave out anharmonicity and thermal expansion.", "An instability between the calculated wavevectors could be missed, as could a weak one to a uniform strain.", "The Debye temperature is that of a Debye spectrum with the same mean frequency, and can lie far from the usual one, which rests on the sound waves.", "The dispersion's lines are in the reciprocal axes of the conventional cell, and run from Γ up to the wave that doubles the primitive cell. A point with * is interpolated, which is least sure for the lowest branches, and can make a real mode imaginary. At ζ = 0 the longitudinal modes have their shift for that direction.", "Wavevectors q are in the reciprocal axes of the conventional cell. After ≡ comes the shortest equivalent one.", "The remaining notes are on the crystal's structure and ground state.", "A real form can lie above another if it is made at high pressure or temperature. DFT can also misrank two forms, as r²SCAN puts rutile above anatase, and hcp Co above bcc.", "The gap of a halide in r²SCAN+rVV10 is typically 25 to 35% too narrow, by our tests."], "caution": "The crystal's structure or ground state is in some doubt; see the notes after the results.", "structure": {"cell": {"a": 5.155, "b": 9.693, "c": 5.204}, "sites": [["Be", "4a", 0, 0, 0.25], ["Cl", "8j", 0.2129, 0.1135, 0]], "relaxed_in": "r²SCAN+rVV10", "starting_structure": "a measured one from the Crystallography Open Database"}, "values": {"has_imaginary_modes": false, "highest_frequency_cm-1": 709, "optical_frequencies_at_gamma_cm-1": [79, 152, 170, 172, 172, 179, 280, 288, 338, 424, 425, 490, 588, 597, 694], "frequencies_at_zone_boundary_cm-1": {"q = (1/2, 1/2, 0)": [38, 44, 46, 74, 136, 168, 172, 177, 178, 281, 288, 336, 424, 424, 491, 597, 641, 701], "q = (0, 0, 1) ≡ (0, 1, 0)": [43, 54, 66, 76, 150, 163, 166, 169, 171, 284, 287, 336, 423, 425, 491, 605, 651, 709], "q = (0, 1/2, 1/2)": [48, 48, 107, 107, 125, 125, 178, 178, 213, 213, 326, 326, 442, 442, 584, 584, 654, 654], "q = (1/2, 0, 1/2)": [69, 69, 98, 98, 114, 114, 177, 177, 215, 215, 327, 327, 442, 442, 605, 605, 627, 627]}, "dispersion_cm-1": {"(ζ, 0, 0)": {"ζ = 0": [0, 0, 0, 79, 152, 171, 172, 172, 179, 280, 287, 338, 424, 425, 490, 597, 644, 694], "ζ = 1/4*": [29, 35, 40, 64, 143, 173, 174, 174, 175, 281, 288, 338, 423, 424, 492, 595, 642, 696], "ζ = 1/2": [37, 41, 61, 62, 136, 172, 174, 174, 175, 281, 288, 336, 424, 424, 491, 604, 635, 702], "ζ = 3/4*": [43, 50, 59, 76, 144, 167, 169, 171, 173, 283, 287, 336, 424, 425, 492, 618, 632, 707], "ζ = 1": [43, 54, 66, 76, 150, 163, 166, 169, 171, 284, 287, 336, 423, 425, 491, 605, 651, 709]}, "(0, ζ, 0)": {"ζ = 0": [0, 0, 0, 79, 152, 170, 172, 172, 179, 280, 287, 338, 424, 425, 490, 588, 653, 694], "ζ = 1/4*": [16, 18, 24, 79, 151, 170, 171, 172, 178, 281, 287, 338, 424, 425, 491, 590, 652, 696], "ζ = 1/2": [30, 35, 45, 79, 150, 168, 169, 171, 175, 282, 287, 337, 424, 425, 491, 596, 652, 701], "ζ = 3/4*": [39, 48, 60, 77, 150, 165, 167, 169, 172, 284, 287, 336, 423, 425, 491, 602, 652, 707], "ζ = 1": [43, 54, 66, 76, 150, 163, 166, 169, 171, 284, 287, 336, 423, 425, 491, 605, 651, 709]}, "(0, 0, ζ)": {"ζ = 0": [0, 0, 0, 79, 152, 170, 172, 172, 179, 280, 287, 338, 424, 425, 588, 597, 643, 694], "ζ = 1/4*": [24, 29, 94, 95, 133, 133, 144, 202, 203, 239, 312, 335, 431, 433, 586, 591, 653, 677], "ζ = 1/2": [42, 53, 110, 110, 121, 122, 177, 180, 212, 213, 326, 327, 442, 443, 575, 599, 627, 676], "ζ = 3/4*": [54, 59, 92, 100, 126, 131, 143, 198, 201, 243, 311, 334, 431, 433, 548, 593, 629, 700], "ζ = 1": [43, 54, 66, 76, 150, 163, 166, 169, 171, 284, 287, 336, 423, 425, 491, 605, 651, 709]}}, "density_of_states": {"bin_width_cm-1": 40, "percent_of_modes": [2, 13, 9, 12, 8, 8, 3, 4, 7, 0, 9, 2, 2, 1, 6, 6, 4, 3]}, "mean_frequency_cm-1": 294, "mean_frequency_by_element_cm-1": {"Be": 504, "Cl": 190}, "debye_temperature_of_the_mean_frequency_K": 564, "widest_gap_cm-1": 85, "branch_groups": [{"branches": 12, "range_cm-1": [0, 338], "kinetic_energy_percent": {"Cl": 94}}, {"branches": 2, "range_cm-1": [423, 443], "kinetic_energy_percent": {"Be": 88, "Cl": 12}}, {"branches": 4, "range_cm-1": [490, 709], "kinetic_energy_percent": {"Be": 88, "Cl": 12}}], "zero_point_energy_meV_per_atom": 54.7, "vibrational_free_energy_meV_per_atom": {"50 K": 54, "100 K": 51, "200 K": 36, "298 K": 12, "600 K": -97, "1000 K": -299}, "vibrational_entropy_J_per_K_mol_atoms": {"50 K": 3.6, "100 K": 9.3, "200 K": 19.0, "298 K": 26.5, "600 K": 42.1, "1000 K": 54.3}, "isochoric_heat_capacity_J_per_K_mol_atoms": {"50 K": 5.7, "100 K": 11.0, "200 K": 17.1, "298 K": 20.3, "600 K": 23.5, "1000 K": 24.4}, "isochoric_specific_heat_at_298_K_J_per_g_K": 0.763, "mean_on_site_force_constant_N_per_m": {"Be": 150, "Cl": 110}, "rms_displacement_along_one_axis_at_298_K_Å": {"Be": 0.157, "Cl": 0.168}, "rms_displacement_along_one_axis_at_0_K_Å": {"Be": 0.075, "Cl": 0.065}, "rms_displacement_by_axis_at_298_K_Å": {"Be": {"a": 0.176, "b": 0.171, "c": 0.119}, "Cl": {"a": 0.184, "b": 0.18, "c": 0.136}}}, "measured": ["Measured on BeCl2 (phase not stated): heat capacity 65 J/(mol K) (298 K).", "Measured on BeCl2 (β): heat capacity 14.92 cal/(mol K) (298 K).", "Measured on BeCl2 (β): heat capacity 14.92 cal/(mol K), or 20.81 J/(K·mol of atoms) (298 K).", "Measured: standard entropy 82.7 J/(mol K) (orthorhombic, 298 K).", "Measured: standard entropy 82.7 J/(mol K), or 27.6 J/(K·mol of atoms) (orthorhombic, 298 K)."], "ground_state": {"method": "r²SCAN+rVV10", "program": "dft", "energy_above_hull_meV_per_atom": 16, "magnetic_order": "none"}, "notes_on_the_results": {"notes": ["The optical frequencies at Γ are without the shift of the longitudinal modes, which takes none above the highest.", "The zone's boundary is listed only where a wave doubles the cell. The softest mode there has 89% of its kinetic energy on Cl and 11% on Be, and moves the atoms mostly along c.", "The remaining notes are on the crystal's structure and ground state.", "The crystal lies 16 meV per atom above another structure of this formula, a measured one (COD 1526854) in space group I4_1/acd."]}, "run_times": {"this_property": ["r²SCAN+rVV10 single point, 26 runs: from 7 s (6 atoms, 128 k-points) to 16 s (12 atoms, 64 k-points) on 4 vCPUs (AMD EPYC), summing to 5.8 min.", "r²SCAN+rVV10 single point, 31 runs (24 atoms, 32 k-points): 8 to 13 s each on 16 vCPUs (AMD EPYC), summing to 5.5 min.", "r²SCAN DFPT permittivity and Born charges with their ground state (6 atoms, 75 k-points, further k-points of its own for the field's response): 12 s on 4 vCPUs (AMD EPYC).", "phonopy, phonon spectrum and thermal properties from given force constants (6 atoms): 3 s on 4 vCPUs (Intel Xeon).", "phonopy, phonon density of states from given force constants (6 atoms): 2 s on 4 vCPUs (Intel Xeon).", "phonopy, phonon dispersion from given force constants (6 atoms): 2 s on 4 vCPUs (Intel Xeon).", "Together these used 1.9 vCPU-hours."]}}